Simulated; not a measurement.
{"formula": "CeCdAsO", "space_group": "P4/nmm", "property": "refractive index and optical absorption", "method": {"name": "r²SCAN by independent particles, moved to HSE06's gap, without excitons, local fields, phonons or spin–orbit coupling", "program": "dft", "known_error": "We have no test on magnets, and in our tests on 54 other crystals with direct gaps over 1.2 eV, it missed the refractive index measured below the gap by 3% on average."}, "notes": ["Spin–orbit coupling, which is left out, splits a partly filled f shell, and may change the gap and this spectrum markedly.", "The onsets share the error of HSE06's gap. We have no test on such magnets, and in our tests on 44 magnetic insulators of 3d metals HSE06 missed the measured gap by 0.7 eV on average.", "The remaining notes are on the crystal's structure and ground state.", "r²SCAN leaves the 4f electron of trivalent Ce at the Fermi level, which can make an insulator a metal. A partly filled 4f shell has several states in r²SCAN, and a calculation can end in one that is up to 0.1 eV per atom above the lowest.", "Beside the open 4f shell of trivalent Ce, Eu or Yb, the gap in r²SCAN usually opens at the 4f levels, and was 4 to 8 times too narrow in our tests on five oxides.", "r²SCAN can choose the wrong magnetic order, or give one to a crystal that really has none."], "caution": "Some of these results are doubtful; see the notes after them.", "structure": {"origin_choice": 2, "cell": {"a": 4.194, "c": 9.238}, "sites": [["Ce", "2c", 0.25, 0.25, 0.3769], ["Cd", "2a", 0.75, 0.25, 0], ["As", "2c", 0.25, 0.25, 0.8061], ["O", "2b", 0.75, 0.25, 0.5]], "relaxed_in": "r²SCAN", "starting_structure": "a measured one from the Crystallography Open Database"}, "values": {"refractive_index_at_long_wavelengths": 2.93, "electronic_permittivity": 8.56, "refractive_index_at_589_nm": 3.39, "refractive_index_at_589_nm_by_polarisation": {"across c": 3.3, "along c": 3.57}, "birefringence_at_long_wavelengths": 0.037, "birefringence_at_589_nm": 0.33, "abbe_number": null, "onset_of_direct_absorption_at_1_per_μm_eV": 1.93, "onset_above_band_gap_eV": 0.11, "onset_of_direct_absorption_at_10_per_μm_eV": 2.7, "direct_absorption_at_589_nm_per_μm": 8.3, "efficiency_of_an_ideal_solar_cell_0.5_μm_thick_by_direct_absorption_percent": 23.1}, "ground_state": {"method": "r²SCAN", "program": "dft", "energy_above_hull_meV_per_atom": 0, "magnetic_order": "antiferromagnetic", "kind_of_order_is_decided_in_this_method": false}, "notes_on_the_results": {"notes": ["Every transition is moved up by 1.18 eV, which makes the least direct gap 1.82 eV, as in HSE06. That is also its band gap.", "The transition across r²SCAN's least direct gap is forbidden or nearly so: its Kane energy 2|p|²/m is under 0.01 eV. The first transition at that point whose mean Kane energy is 1 eV or more lies 0.90 eV higher.", "Some polarisation reaches 1 per μm at 1.88 eV, and at 2.02 eV all of them do, a spread of 0.14 eV. By axis, it is first reached at 1.96 eV across c and 1.90 eV along c.", "Up to 9 eV, the mean ε₂, smoothed, has peaks of 1.8 at 2.2 eV and 16 at 4.8 eV.", "Light of 589 nm lies above the direct gap, so the index there is the real part of a complex one, which we haven't tested and which can change fast with the wavelength. The mean index rises by 0.1428 from 656 to 486 nm, for an Abbe number of 16.6, which doesn't count, since the crystal absorbs at or near those wavelengths.", "Sunlight (AM1.5G) offers 19.2 mA/cm² above the band gap of 1.82 eV, of which a film 500 nm thick on a mirror, with no reflection at its front, absorbs 16.6. With only the radiative loss of a perfect absorber with that gap, a film's efficiency would be 23.1%. That is as uncertain as the absorption near the edge.", "The shift exceeds the gap that it corrects, so the strength of the absorption near the edge is uncertain. Where that absorption is strong, the index is uncertain too, even at long wavelengths. In a magnet one shift for all transitions is crude, and those within an ion's own shell, which colour many such crystals, are missing. Its magnetic order, with its orbitals, has less symmetry than the given structure, and so adds to any difference between polarisations. Domains, or warmth, would average that part out. r²SCAN misplaces the f levels of Ce, so the transitions from or to them are unreliable.", "The order of its spins splits polarisations that the given structure makes alike, so the spread of the onsets is unsure, and the birefringence may owe something to that order.", "The remaining notes are on the crystal's structure and ground state.", "The magnetic order is undecided, since the states that were compared may fill their orbitals differently.", "In its magnetic order, a distortion strains the crystal by up to 0.2% and shifts atoms by up to 0.03 Å, which is averaged out in the structure that is given."]}, "run_times": {"this_property": ["HSE06 single point with band energies (16 atoms, 30 k-points, bands at 9 k-points, spin-polarised): 38 min on 16 vCPUs (AMD EPYC).", "r²SCAN single point with independent-particle optics, 2 runs (16 atoms, 126 k-points, spin-polarised): 5.7 min (1 k-point for the optics, 71 empty bands) and 23 min (111 empty bands) on 16 vCPUs (AMD EPYC).", "Together these used 18 vCPU-hours."]}}